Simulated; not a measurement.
{"subject": "Diffusion of Te along the (11-22)[1-100] symmetric tilt boundary of Ru (hcp)", "series": ["Solutes and the host's own atoms diffusing along the (11-22)[1-100] symmetric tilt boundary of Ru (hcp), in which the moving element changes", "Diffusion of Te along grain boundaries of Ru (hcp), in which the boundary changes", "Diffusion of Te along the (11-22)[1-100] symmetric tilt boundary of metals, in which the host changes"], "method": "Plane-wave PAW r²SCAN, at a cutoff of 450 eV, with no spin–orbit coupling, zero-point energy, tunnelling or entropy. The periodic cell has 176 sites and one defect, 10.1 Å from its images. Its size is fixed, as are the atoms at its second boundary, 12.7 Å away. The perfect crystal's cell has 96 sites, and meshes that are about as dense. A learned potential proposed the defect's forms and the hops between them, some of several atoms at once, within about 4.5 Å of the boundary. An optimiser of ours then relaxed on r²SCAN's forces the forms that might be lowest, and the forms and saddles of the lowest routes, aiming at 0.03 eV/Å, on 4 k-points and with a Gaussian smearing of 0.25 eV. Those runs had no spin. It passed by those of the host's hops that the potential, corrected by the case's DFT results, put about 0.3 eV or more under their route's top. Hops in which atoms pass from site to site in a ring round the cell were left out. Each relaxed hop was traced from end to end, in steps that move no atom by more than about 1 Å, so a short one may have no points but its ends and its top. No frequencies were calculated. Each energy is a single point on 25 k-points, with a search for lower electronic states, extrapolated from a smearing of 0.15 eV. There the program solves a few k-points and interpolates to the rest, and the search's trials take a coarser mesh. The other methods are such single points on r²SCAN's deciding structures, on 25 k-points, scaled to their own volume of Ru: PBEsol (360 eV, lengths × 0.9954) and RPBE (360 eV, lengths × 1.0116). Lengths, charges and moments are r²SCAN's. A route is a chain of hops that carries Te on without end, at least partly along the named direction, and its migration barrier is its highest point over that defect's lowest form. A guest and its vacancy or extra atom travel together, within about half the cell's width, so routes on which they part are left out. Each activation energy counts from the lowest state in its own cell, so where the boundary binds the mover it can have a higher one than the crystal and still carry more. An activation energy adds the cost of forming that defect from the lowest state of Te in the same cell, with the host's atoms taken from or given to the perfect crystal.", "known_errors": "In random cases without a gap, a second search, twice as hard and on another potential, changed the easiest direction's value by 0.03 eV on average (2% of the mean value), and by over 0.1 eV in 4 of 32, and the other direction's by 0.02 eV on average (1% of the mean value), and by over 0.1 eV in 3 of 32. In tests, mostly of metals' grain boundaries, a new search in a cell of about twice the area changed the easiest direction's value by 0.15 eV on average (8% of the mean value), and by over 0.1 eV in 7 of 12, and the other direction's by 0.13 eV on average (6% of the mean value), and by over 0.1 eV in 3 of 11. One ordered boundary or interface at 0 K isn't a real one, which is more disordered and has many routes.", "lab_check": "This sort missed its lab check, of activation energies in metals. Differences between guests in one metal were off by 0.41 eV, or 148% of their measured size. Differences between metals' self-diffusion were off by 0.50 eV, or 54% of their measured size. Most guests' measurements are of the triple product, which includes segregation, and were compared with the route's top over the guest in the perfect crystal. The median of three of our higher-energy boundaries stood for a polycrystal. Each was taken in its easiest direction, though a real polycrystal needs the harder ones too.", "clean_boundary": {"method": "r²SCAN", "crystal": "hcp", "disorientation_deg": 64.8, "energy_J_m2": 0.768, "excess_volume_A": 0.13, "work_of_separation_J_m2": 6.07, "roomiest_hole_radius_A": 2.03, "roomiest_hole_radius_in_the_bulk_A": 1.89, "repeat_in_coincidence_cells": 1, "found_by": "A search of 2,347 trials on interatomic potentials, ranked by the learned PET-MAD, varied the grains' slide, the boundary's number of atoms and its repeat, at the crystal's composition. r²SCAN relaxed the lowest candidates, and this is the lowest of those that ended soundly, or the simplest that ties with it."}, "in_the_perfect_crystal": [{"defect": "Te on a site", "searched": {"PET-MAD": {"starts": 5, "forms": 1}, "r²SCAN": {"forms": 1}}, "forms": [{"form": "A", "Te": {"neighbours_A": {"Ru": [2.71, 2.71, 2.71, 2.71, 2.71, 2.71, 2.77, 2.77, 2.77, 2.77, 2.77, 2.77]}, "next_atom_beyond_those_A": 3.79, "Voronoi_volume_A3": 14.5, "from_the_nearest_Ru_site_A": 0.0, "Bader_charge_e": 0.18}, "over_the_lowest_form_eV": {"r²SCAN": 0.0}}], "lowest_form_over_the_lowest_state_of_Te_here_eV": {"r²SCAN": 0.0, "PBEsol": 0.0, "RPBE": 0.0}}, {"defect": "Te in place of Ru, with one Ru vacancy", "searched": {"PET-MAD": {"starts": 40, "forms": 13, "paths": 34}, "r²SCAN": {"forms": 1, "paths": 2, "further_tops_looked_at": 3}}, "forms": [{"form": "A", "Te": {"neighbours_A": {"Ru": [2.64, 2.64, 2.67, 2.68, 2.77, 2.77, 2.78, 2.82, 2.82, 2.85, 2.85]}, "next_atom_beyond_those_A": 3.68, "Voronoi_volume_A3": 16.1, "from_the_nearest_Ru_site_A": 0.18, "Bader_charge_e": 0.15}, "emptiest_Ru_site_before_it_was_emptied": {"neighbours_A": {"Ru": [2.64, 2.64, 2.64, 2.64, 2.64, 2.64, 2.7, 2.7, 2.7, 2.7, 2.7, 2.7]}, "next_atom_beyond_those_A": 3.78, "Voronoi_volume_A3": 13.5}, "nearest_atom_to_that_site_now_A": 2.46, "Te_to_that_A": 2.46, "over_the_lowest_form_eV": {"r²SCAN": 0.0}}], "lowest_form_over_the_lowest_state_of_Te_here_eV": {"r²SCAN": 2.01, "PBEsol": 2.23, "RPBE": 1.89}, "main_hops": [{"hop": 1, "between_forms": ["A", "A"], "atoms_that_move_A": [["Te", 2.29]], "Te_at_the_top": {"neighbours_A": {"Ru": [2.48, 2.48, 2.48, 2.48]}, "next_atom_beyond_those_A": 3.02, "Voronoi_volume_A3": 17.9, "Bader_charge_e": 0.28}, "top_over_its_two_ends_eV": {"r²SCAN": [0.81, 0.81]}, "top_over_the_lowest_form_eV": {"r²SCAN": 0.81}}, {"hop": 2, "between_forms": ["A", "A"], "atoms_that_move_A": [["Ru", 2.79]], "Ru_at_the_top": {"neighbours_A": {"Ru": [2.39, 2.45, 2.62, 2.78, 2.78, 2.87, 2.87], "Te": [2.49]}, "next_atom_beyond_those_A": 3.47, "Voronoi_volume_A3": 17.1, "Bader_charge_e": 0.01}, "top_over_its_two_ends_eV": {"r²SCAN": [2.52, 2.52]}, "top_over_the_lowest_form_eV": {"r²SCAN": 2.52}}], "lowest_route_in_any_direction": {"hops_in_a_repeat": 5, "repeat_A": 2.7, "highest_hop": 2, "migration_barrier_eV": {"r²SCAN": 2.52, "PBEsol": 2.6, "RPBE": 2.32}}}, {"defect": "Te as an interstitial, or on a site beside an interstitial Ru atom", "not_calculated": "The learned potential put this defect's forms, and any routes that it found, over 1 eV above another's."}], "at_the_boundary": [{"defect": "Te on a site", "searched": {"PET-MAD": {"starts": 20, "forms": 4}, "r²SCAN": {"forms": 2}}, "forms": [{"form": "A", "Te": {"height_A": 0.0, "neighbours_A": {"Ru": [2.66, 2.75, 2.75, 2.76, 2.76, 2.76, 2.76, 2.77, 2.78, 2.79, 2.86, 2.87]}, "next_atom_beyond_those_A": 3.74, "Voronoi_volume_A3": 15.3, "from_the_nearest_Ru_site_A": 0.09, "Bader_charge_e": 0.14}, "over_the_lowest_form_eV": {"r²SCAN": 0.0}}, {"form": "B", "Te": {"height_A": 1.24, "neighbours_A": {"Ru": [2.56, 2.68, 2.7, 2.7, 2.72, 2.74, 2.74, 2.74, 2.75, 2.77, 2.87]}, "next_atom_beyond_those_A": 3.62, "Voronoi_volume_A3": 14.9, "from_the_nearest_Ru_site_A": 0.05, "Bader_charge_e": 0.17}, "over_the_lowest_form_eV": {"r²SCAN": 0.09}}], "lowest_form_over_the_lowest_state_of_Te_here_eV": {"r²SCAN": 0.0, "PBEsol": 0.0, "RPBE": 0.0}}, {"defect": "Te in place of Ru, with one Ru vacancy", "searched": {"PET-MAD": {"starts": 164, "forms": 135, "paths": 407}, "r²SCAN": {"forms": 14, "paths": 13, "further_tops_looked_at": 7}}, "forms": [{"form": "A", "Te": {"height_A": 0.89, "neighbours_A": {"Ru": [2.61, 2.63, 2.72, 2.72, 2.72, 2.8, 2.86, 2.92, 2.92, 3.02]}, "next_atom_beyond_those_A": 3.41, "Voronoi_volume_A3": 17.6, "from_the_nearest_Ru_site_A": 0.36, "Bader_charge_e": 0.14}, "emptiest_Ru_site_before_it_was_emptied": {"height_A": 1.25, "neighbours_A": {"Ru": [2.5, 2.61, 2.63, 2.65, 2.65, 2.67, 2.67, 2.67, 2.68, 2.75, 2.76]}, "next_atom_beyond_those_A": 3.64, "Voronoi_volume_A3": 13.8}, "nearest_atom_to_that_site_now_A": 2.14, "Te_to_that_A": 2.14, "over_the_lowest_form_eV": {"r²SCAN": 0.0}}, {"form": "B", "Te": {"height_A": 1.26, "neighbours_A": {"Ru": [2.55, 2.62, 2.63, 2.71, 2.72, 2.81, 2.81, 2.83, 2.88, 2.88]}, "next_atom_beyond_those_A": 3.48, "Voronoi_volume_A3": 16.5, "from_the_nearest_Ru_site_A": 0.17, "Bader_charge_e": 0.15}, "emptiest_Ru_site_before_it_was_emptied": {"height_A": 1.25, "neighbours_A": {"Ru": [2.5, 2.61, 2.63, 2.65, 2.65, 2.67, 2.67, 2.67, 2.68, 2.75, 2.76]}, "next_atom_beyond_those_A": 3.64, "Voronoi_volume_A3": 13.8}, "nearest_atom_to_that_site_now_A": 2.41, "Te_to_that_A": 2.49, "over_the_lowest_form_eV": {"r²SCAN": 0.03}}, {"form": "C", "Te": {"height_A": 1.25, "neighbours_A": {"Ru": [2.55, 2.63, 2.64, 2.68, 2.74, 2.75, 2.77, 2.79, 2.91, 2.95]}, "next_atom_beyond_those_A": 3.45, "Voronoi_volume_A3": 16.5, "from_the_nearest_Ru_site_A": 0.21, "Bader_charge_e": 0.15}, "emptiest_Ru_site_before_it_was_emptied": {"height_A": 1.25, "neighbours_A": {"Ru": [2.5, 2.61, 2.63, 2.65, 2.65, 2.67, 2.67, 2.67, 2.68, 2.75, 2.76]}, "next_atom_beyond_those_A": 3.64, "Voronoi_volume_A3": 13.8}, "nearest_atom_to_that_site_now_A": 2.42, "Te_to_that_A": 2.43, "over_the_lowest_form_eV": {"r²SCAN": 0.04}}, {"form": "D", "Te": {"height_A": 0.99, "neighbours_A": {"Ru": [2.5, 2.54, 2.58, 2.6, 2.61, 2.86, 2.92]}, "next_atom_beyond_those_A": 3.18, "Voronoi_volume_A3": 17.7, "from_the_nearest_Ru_site_A": 1.34, "Bader_charge_e": 0.2}, "emptiest_Ru_site_before_it_was_emptied": {"height_A": 1.25, "neighbours_A": {"Ru": [2.5, 2.61, 2.63, 2.65, 2.65, 2.67, 2.67, 2.67, 2.68, 2.75, 2.76]}, "next_atom_beyond_those_A": 3.64, "Voronoi_volume_A3": 13.8}, "nearest_atom_to_that_site_now_A": 1.37, "Te_to_that_A": 1.37, "over_the_lowest_form_eV": {"r²SCAN": 0.09}}, {"form": "E", "Te": {"height_A": 0.06, "neighbours_A": {"Ru": [2.64, 2.71, 2.73, 2.77, 2.77, 2.78, 2.81, 2.82, 2.82, 2.85, 2.86]}, "next_atom_beyond_those_A": 3.75, "Voronoi_volume_A3": 16.3, "from_the_nearest_Ru_site_A": 0.14, "Bader_charge_e": 0.09}, "emptiest_Ru_site_before_it_was_emptied": {"height_A": 1.25, "neighbours_A": {"Ru": [2.5, 2.61, 2.63, 2.65, 2.65, 2.67, 2.67, 2.67, 2.68, 2.75, 2.76]}, "next_atom_beyond_those_A": 3.64, "Voronoi_volume_A3": 13.8}, "nearest_atom_to_that_site_now_A": 2.43, "Te_to_that_A": 2.64, "over_the_lowest_form_eV": {"r²SCAN": 0.14}}, {"form": "F", "Te": {"height_A": 0.0, "neighbours_A": {"Ru": [2.7, 2.7, 2.7, 2.7, 2.75, 2.82, 2.83, 2.83, 2.83, 2.83, 2.83]}, "next_atom_beyond_those_A": 3.81, "Voronoi_volume_A3": 16.8, "from_the_nearest_Ru_site_A": 0.06, "Bader_charge_e": 0.12}, "emptiest_Ru_site_before_it_was_emptied": {"height_A": 0.0, "neighbours_A": {"Ru": [2.65, 2.65, 2.67, 2.67, 2.69, 2.69, 2.73, 2.73, 2.75, 2.75, 2.76, 2.76]}, "next_atom_beyond_those_A": 3.81, "Voronoi_volume_A3": 14.2}, "nearest_atom_to_that_site_now_A": 2.6, "Te_to_that_A": 2.6, "over_the_lowest_form_eV": {"r²SCAN": 0.23}}, {"form": "G", "Te": {"height_A": 1.21, "neighbours_A": {"Ru": [2.56, 2.66, 2.68, 2.69, 2.73, 2.74, 2.75, 2.78, 2.82, 2.83]}, "next_atom_beyond_those_A": 3.63, "Voronoi_volume_A3": 16.2, "from_the_nearest_Ru_site_A": 0.1, "Bader_charge_e": 0.14}, "emptiest_Ru_site_before_it_was_emptied": {"height_A": 0.0, "neighbours_A": {"Ru": [2.65, 2.65, 2.67, 2.67, 2.69, 2.69, 2.73, 2.73, 2.75, 2.75, 2.76, 2.76]}, "next_atom_beyond_those_A": 3.81, "Voronoi_volume_A3": 14.2}, "nearest_atom_to_that_site_now_A": 2.64, "Te_to_that_A": 2.66, "over_the_lowest_form_eV": {"r²SCAN": 0.59}}, {"form": "H", "Te": {"height_A": 0.01, "neighbours_A": {"Ru": [2.65, 2.75, 2.75, 2.76, 2.76, 2.77, 2.77, 2.77, 2.77, 2.79, 2.86, 2.87]}, "next_atom_beyond_those_A": 3.74, "Voronoi_volume_A3": 15.2, "from_the_nearest_Ru_site_A": 0.08, "Bader_charge_e": 0.13}, "emptiest_Ru_site_before_it_was_emptied": {"height_A": 1.25, "neighbours_A": {"Ru": [2.5, 2.61, 2.63, 2.65, 2.65, 2.67, 2.67, 2.67, 2.68, 2.75, 2.76]}, "next_atom_beyond_those_A": 3.64, "Voronoi_volume_A3": 13.8}, "nearest_atom_to_that_site_now_A": 2.39, "Te_to_that_A": 3.9, "over_the_lowest_form_eV": {"r²SCAN": 0.74}}, {"form": "I", "Te": {"height_A": 1.25, "neighbours_A": {"Ru": [2.53, 2.66, 2.69, 2.7, 2.71, 2.73, 2.75, 2.76, 2.76, 2.8, 2.89]}, "next_atom_beyond_those_A": 3.63, "Voronoi_volume_A3": 14.9, "from_the_nearest_Ru_site_A": 0.04, "Bader_charge_e": 0.15}, "emptiest_Ru_site_before_it_was_emptied": {"height_A": 1.25, "neighbours_A": {"Ru": [2.5, 2.61, 2.63, 2.65, 2.65, 2.67, 2.67, 2.67, 2.68, 2.75, 2.76]}, "next_atom_beyond_those_A": 3.64, "Voronoi_volume_A3": 13.8}, "nearest_atom_to_that_site_now_A": 2.36, "Te_to_that_A": 3.64, "over_the_lowest_form_eV": {"r²SCAN": 0.9}}], "lowest_form_over_the_lowest_state_of_Te_here_eV": {"r²SCAN": 1.56, "PBEsol": 1.72, "RPBE": 1.45}, "main_hops": [{"hop": 1, "between_forms": ["D", "C"], "atoms_that_move_A": [["Te", 1.16]], "Te_at_the_top": {"height_A": 1.11, "neighbours_A": {"Ru": [2.53, 2.54, 2.55, 2.58, 2.78, 2.9, 2.94, 3.06]}, "next_atom_beyond_those_A": 3.27, "Voronoi_volume_A3": 17.4, "Bader_charge_e": 0.18}, "top_over_its_two_ends_eV": {"r²SCAN": [0.12, 0.17]}, "top_over_the_lowest_form_eV": {"r²SCAN": 0.21}}, {"hop": 2, "between_forms": ["E", "G"], "atoms_that_move_A": [["Te", 2.53]], "Te_at_the_top": {"height_A": 0.7, "neighbours_A": {"Ru": [2.41, 2.45, 2.64, 2.64, 2.69, 2.86]}, "next_atom_beyond_those_A": 3.22, "Voronoi_volume_A3": 18.1, "Bader_charge_e": 0.2}, "top_over_its_two_ends_eV": {"r²SCAN": [1.22, 0.77]}, "top_over_the_lowest_form_eV": {"r²SCAN": 1.36}}, {"hop": 3, "between_forms": ["A", "one that isn't listed"], "atoms_that_move_A": [["Ru", 2.63]], "Ru_at_the_top": {"height_A": 1.09, "neighbours_A": {"Ru": [2.44, 2.51, 2.56, 2.59, 2.8, 2.94, 3.02], "Te": [2.59]}, "next_atom_beyond_those_A": 3.14, "Voronoi_volume_A3": 16.9, "Bader_charge_e": 0.02}, "top_over_the_lowest_form_eV": {"r²SCAN": 1.84}}, {"hop": 4, "between_forms": ["A", "I"], "atoms_that_move_A": [["Ru", 2.57]], "Ru_at_the_top": {"height_A": 1.04, "neighbours_A": {"Ru": [2.44, 2.55, 2.57, 2.6, 2.79, 2.87, 3.12], "Te": [2.59]}, "next_atom_beyond_those_A": 3.14, "Voronoi_volume_A3": 17.1, "Bader_charge_e": 0.01}, "top_over_its_two_ends_eV": {"r²SCAN": [1.87, 0.97]}, "top_over_the_lowest_form_eV": {"r²SCAN": 1.87}}, {"hop": 5, "between_forms": ["F", "H"], "atoms_that_move_A": [["Ru", 2.77]], "Ru_at_the_top": {"height_A": 0.63, "neighbours_A": {"Ru": [2.36, 2.42, 2.47]}, "next_atom_beyond_those_A": 2.85, "Voronoi_volume_A3": 17.9, "Bader_charge_e": 0.1}, "top_over_its_two_ends_eV": {"r²SCAN": [2.09, 1.58]}, "top_over_the_lowest_form_eV": {"r²SCAN": 2.32}}], "lowest_route_along_[1-100]": {"hops_in_a_repeat": 17, "repeat_A": {"[1-100]": 4.68, "[11-2-3]": 0.0}, "highest_hop": 5, "migration_barrier_eV": {"r²SCAN": 2.32, "PBEsol": 2.43, "RPBE": 2.17}}, "lowest_route_along_[11-2-3]": {"hops_in_a_repeat": 12, "repeat_A": {"[1-100]": 0.0, "[11-2-3]": 5.05}, "highest_hop": 4, "migration_barrier_eV": {"r²SCAN": 1.87, "PBEsol": 1.93, "RPBE": 1.74}}}, {"defect": "Te as an interstitial, or on a site beside an interstitial Ru atom", "not_calculated": "The learned potential put this defect's forms, and any routes that it found, over 1 eV above another's."}], "result": {"in the perfect crystal": {"carried_in_r²SCAN_by": "Te in place of Ru, with one Ru vacancy", "activation_energy_eV": {"r²SCAN": 4.53, "PBEsol": 4.83, "RPBE": 4.21}}, "along [1-100]": {"carried_in_r²SCAN_by": "Te in place of Ru, with one Ru vacancy", "activation_energy_eV": {"r²SCAN": 3.88, "PBEsol": 4.16, "RPBE": 3.62}}, "along [11-2-3]": {"carried_in_r²SCAN_by": "Te in place of Ru, with one Ru vacancy", "activation_energy_eV": {"r²SCAN": 3.43, "PBEsol": 3.65, "RPBE": 3.19}}, "segregation_energy_eV_negative_if_bound": {"r²SCAN": -0.56, "PBEsol": -0.58, "RPBE": -0.53}, "easiest_top_over_the_lowest_state_in_the_perfect_crystal_eV": {"r²SCAN": 2.87, "PBEsol": 3.08, "RPBE": 2.66}, "easiest_direction_less_the_perfect_crystal_eV": {"r²SCAN": -1.09, "PBEsol": -1.18, "RPBE": -1.03}, "agreement": "The methods agree on the sign. In r²SCAN, PBEsol and RPBE the activation energy is lower along the boundary. They span 0.15 eV, or 13% of the largest.", "with_the_segregation_energy_counted": {"about": "That difference plus the segregation energy is the change in the activation energy of the flux of Te, while it's dilute and in equilibrium with the perfect crystal. A strongly bound one soon fills its sites, and then gains less.", "easiest_direction_less_the_perfect_crystal_eV": {"r²SCAN": -1.66, "PBEsol": -1.75, "RPBE": -1.56}, "agreement": "The methods agree on the sign. In r²SCAN, PBEsol and RPBE that flux has a lower activation energy along the boundary. They span 0.19 eV, or 11% of the largest."}, "log10_rates": {"about": "The common logarithm of (kT/h) exp(−E/kT), per second, with that activation energy as E. The prefactor is assumed, and entropies and correlation are left out, so it may be off by a few powers of ten.", "at_100_C": {"easiest direction": {"r²SCAN": -33.4, "PBEsol": -36.4, "RPBE": -30.2, "spread": 6.2}, "perfect crystal": {"r²SCAN": -48.3, "PBEsol": -52.3, "RPBE": -44.0, "spread": 8.3}}, "at_400_C": {"easiest direction": {"r²SCAN": -12.5, "PBEsol": -14.2, "RPBE": -10.7, "spread": 3.5}, "perfect crystal": {"r²SCAN": -20.8, "PBEsol": -23.0, "RPBE": -18.4, "spread": 4.6}}}}, "structures": {"of": "Te in place of Ru, with one Ru vacancy, at the boundary, relaxed in r²SCAN", "cell_A": [[9.3673, 5.0477, 0.0], [0.0, 10.0955, 0.0], [0.0, 0.0, 25.3809]], "boundary_at_z_A": 12.69, "symbols": "Ru Ru Ru Ru Ru Ru Ru Ru Ru Ru Ru Ru Ru Ru Ru Ru Ru Ru Ru Ru Ru Ru Ru Ru Ru Ru Ru Ru Ru Ru Ru Ru Ru Ru Ru Ru Ru Ru Ru Ru Ru Ru Ru Ru Ru Ru Ru Ru Ru Ru Ru Ru Ru Ru Ru Ru Ru Ru Ru Ru Ru Ru Ru Ru Ru Ru Ru Ru Ru Ru Ru Ru Ru Ru Ru Ru Ru Ru Ru Ru Ru Ru Ru Ru Ru Ru Ru Ru Ru Ru Ru Ru Ru Ru Ru Ru Ru Ru Ru Ru Ru Ru Ru Ru Ru Ru Ru Ru Ru Ru Ru Ru Ru Ru Ru Ru Ru Ru Ru Ru Ru Ru Ru Ru Ru Ru Ru Ru Ru Ru Ru Ru Ru Ru Ru Ru Ru Ru Ru Ru Ru Ru Ru Ru Ru Ru Ru Ru Ru Ru Ru Ru Ru Ru Ru Ru Ru Ru Ru Ru Ru Ru Ru Ru Ru Ru Ru Ru Ru Ru Ru Ru Ru Ru Te", "lowest_form_A": [[0.76, 2.33, 0.0], [1.58, 4.86, 0.0], [3.11, 3.06, 1.25], [3.92, 0.54, 1.25], [3.11, 3.06, 24.13], [3.92, 0.54, 24.13], [0.76, 7.38, 0.0], [1.58, 9.9, 0.0], [3.11, 8.11, 1.25], [3.92, 5.59, 1.25], [3.11, 8.11, 24.13], [3.92, 5.59, 24.13], [5.45, 7.38, 0.0], [6.26, 9.9, 0.0], [7.79, 8.11, 1.25], [8.6, 5.59, 1.25], [7.79, 8.11, 24.13], [8.6, 5.59, 24.13], [5.45, 12.43, 0.0], [6.26, 14.95, 0.0], [7.79, 13.16, 1.25], [8.6, 10.64, 1.25], [7.79, 13.16, 24.13], [8.6, 10.64, 24.13], [1.58, 1.25, 2.32], [0.76, 3.77, 2.33], [3.91, 1.97, 3.5], [3.12, 4.5, 3.51], [1.56, 2.69, 4.62], [0.78, 0.17, 4.63], [3.9, 3.43, 5.79], [3.12, 0.91, 5.78], [0.77, 1.63, 6.9], [1.56, 4.14, 6.91], [3.12, 2.36, 8.07], [3.9, 4.88, 8.07], [0.78, 3.09, 9.19], [1.58, 0.53, 9.15], [3.94, 1.25, 10.34], [3.11, 3.82, 10.37], [0.72, 4.58, 11.44], [3.98, 2.71, 12.73], [3.14, 0.14, 12.74], [0.76, 4.51, 13.98], [3.08, 3.8, 15.02], [3.91, 1.27, 15.04], [0.81, 3.07, 16.15], [1.58, 0.56, 16.2], [3.12, 2.35, 17.3], [3.9, 4.87, 17.31], [0.78, 1.62, 18.48], [1.56, 4.14, 18.47], [3.91, 3.43, 19.59], [3.13, 0.91, 19.6], [1.56, 2.69, 20.76], [0.79, 0.17, 20.75], [3.91, 1.97, 21.88], [3.12, 4.5, 21.87], [0.76, 3.77, 23.06], [1.58, 1.25, 23.06], [1.58, 6.3, 2.32], [0.76, 8.82, 2.33], [3.9, 7.02, 3.51], [3.12, 9.54, 3.51], [1.56, 7.74, 4.62], [0.78, 5.22, 4.62], [3.9, 8.48, 5.78], [3.12, 5.95, 5.79], [0.78, 6.67, 6.91], [1.56, 9.2, 6.93], [3.12, 7.4, 8.07], [3.9, 9.93, 8.07], [0.77, 8.11, 9.18], [1.56, 5.59, 9.19], [3.92, 6.32, 10.37], [3.11, 8.83, 10.36], [1.58, 7.03, 11.45], [0.77, 9.51, 11.46], [3.93, 7.74, 12.7], [3.1, 5.23, 12.7], [1.58, 7.03, 13.95], [0.81, 9.55, 13.94], [3.11, 8.83, 15.03], [3.92, 6.3, 15.03], [0.78, 8.13, 16.2], [1.57, 5.59, 16.19], [3.13, 7.4, 17.32], [3.91, 9.93, 17.33], [0.78, 6.67, 18.47], [1.57, 9.19, 18.45], [3.91, 8.47, 19.6], [3.12, 5.94, 19.59], [1.56, 7.74, 20.76], [0.78, 5.22, 20.76], [3.91, 7.02, 21.87], [3.12, 9.54, 21.87], [0.76, 8.82, 23.06], [1.58, 6.3, 23.06], [6.26, 6.3, 2.32], [5.45, 8.82, 2.33], [8.59, 7.02, 3.5], [7.8, 9.54, 3.51], [6.24, 7.74, 4.62], [5.46, 5.22, 4.62], [8.59, 8.48, 5.79], [7.8, 5.96, 5.79], [5.46, 6.67, 6.91], [6.25, 9.19, 6.91], [7.8, 7.41, 8.06], [8.59, 9.93, 8.06], [5.46, 8.12, 9.18], [6.27, 5.6, 9.19], [8.54, 6.31, 10.35], [7.78, 8.86, 10.36], [6.26, 7.03, 11.45], [5.45, 9.54, 11.45], [8.56, 7.76, 12.72], [7.78, 5.22, 12.7], [6.27, 7.04, 13.95], [5.45, 9.55, 13.95], [7.8, 8.84, 15.03], [8.61, 6.3, 15.03], [5.46, 8.12, 16.2], [6.28, 5.6, 16.19], [7.81, 7.4, 17.32], [8.6, 9.91, 17.32], [5.47, 6.66, 18.47], [6.25, 9.19, 18.47], [8.59, 8.47, 19.6], [7.81, 5.95, 19.6], [6.24, 7.74, 20.76], [5.46, 5.22, 20.76], [8.59, 7.02, 21.88], [7.8, 9.54, 21.87], [5.44, 8.82, 23.06], [6.27, 6.3, 23.06], [6.26, 11.34, 2.32], [5.45, 13.87, 2.33], [8.59, 12.07, 3.51], [7.8, 14.59, 3.5], [6.24, 12.79, 4.63], [5.46, 10.26, 4.62], [8.59, 13.53, 5.78], [7.8, 11.01, 5.78], [5.46, 11.72, 6.91], [6.24, 14.24, 6.9], [7.8, 12.44, 8.07], [8.59, 14.98, 8.07], [5.46, 13.18, 9.18], [6.23, 10.65, 9.2], [8.59, 11.38, 10.36], [7.79, 13.89, 10.37], [6.25, 12.08, 11.44], [5.46, 14.6, 11.45], [8.59, 12.8, 12.71], [7.77, 10.29, 12.69], [6.28, 12.09, 13.95], [5.48, 14.61, 13.94], [7.8, 13.88, 15.03], [8.62, 11.36, 15.01], [5.47, 13.18, 16.2], [6.23, 10.65, 16.18], [7.81, 12.43, 17.31], [8.59, 14.97, 17.32], [5.47, 11.71, 18.48], [6.25, 14.23, 18.48], [8.59, 13.52, 19.6], [7.81, 11.0, 19.6], [6.25, 12.79, 20.76], [5.47, 10.26, 20.76], [8.59, 12.07, 21.87], [7.8, 14.59, 21.88], [5.45, 13.87, 23.06], [6.26, 11.34, 23.06], [1.53, 2.0, 11.8]], "top_of_the_easiest_route_A": [[0.76, 2.33, 0.0], [1.58, 4.86, 0.0], [3.11, 3.06, 1.25], [3.92, 0.54, 1.25], [3.11, 3.06, 24.13], [3.92, 0.54, 24.13], [0.76, 7.38, 0.0], [1.58, 9.9, 0.0], [3.11, 8.11, 1.25], [3.92, 5.59, 1.25], [3.11, 8.11, 24.13], [3.92, 5.59, 24.13], [5.45, 7.38, 0.0], [6.26, 9.9, 0.0], [7.79, 8.11, 1.25], [8.6, 5.59, 1.25], [7.79, 8.11, 24.13], [8.6, 5.59, 24.13], [5.45, 12.43, 0.0], [6.26, 14.95, 0.0], [7.79, 13.16, 1.25], [8.6, 10.64, 1.25], [7.79, 13.16, 24.13], [8.6, 10.64, 24.13], [1.58, 1.25, 2.32], [0.76, 3.77, 2.33], [3.9, 1.97, 3.5], [3.11, 4.49, 3.51], [1.55, 2.68, 4.63], [0.77, 0.16, 4.62], [3.89, 3.43, 5.79], [3.1, 0.91, 5.78], [0.76, 1.62, 6.9], [1.54, 4.14, 6.91], [3.1, 2.35, 8.07], [3.88, 4.88, 8.06], [0.75, 3.09, 9.2], [1.56, 0.51, 9.13], [3.93, 1.24, 10.34], [3.11, 3.82, 10.36], [0.7, 4.57, 11.53], [3.94, 2.74, 12.78], [3.15, 0.15, 12.74], [1.3, 3.31, 13.73], [3.23, 3.85, 15.13], [3.92, 1.27, 15.05], [0.8, 3.1, 16.22], [1.59, 0.56, 16.2], [3.15, 2.35, 17.32], [3.94, 4.89, 17.36], [0.8, 1.63, 18.46], [1.59, 4.15, 18.49], [3.92, 3.43, 19.6], [3.14, 0.91, 19.6], [1.57, 2.7, 20.76], [0.8, 0.17, 20.75], [3.92, 1.97, 21.88], [3.13, 4.5, 21.88], [0.77, 3.78, 23.06], [1.58, 1.25, 23.06], [1.58, 6.29, 2.32], [0.76, 8.82, 2.33], [3.9, 7.02, 3.51], [3.11, 9.54, 3.51], [1.55, 7.74, 4.62], [0.77, 5.22, 4.62], [3.89, 8.47, 5.78], [3.1, 5.94, 5.79], [0.76, 6.66, 6.91], [1.54, 9.18, 6.92], [3.1, 7.4, 8.07], [3.88, 9.92, 8.07], [0.75, 8.09, 9.18], [1.53, 5.57, 9.22], [3.89, 6.31, 10.37], [3.08, 8.82, 10.37], [1.56, 7.02, 11.44], [0.74, 9.48, 11.46], [3.93, 7.73, 12.7], [3.08, 5.19, 12.71], [1.57, 7.0, 13.96], [0.83, 9.54, 13.94], [3.1, 8.83, 15.02], [3.93, 6.34, 15.03], [0.79, 8.12, 16.18], [1.57, 5.59, 16.15], [3.14, 7.4, 17.32], [3.93, 9.91, 17.32], [0.81, 6.67, 18.46], [1.58, 9.2, 18.44], [3.92, 8.48, 19.6], [3.14, 5.96, 19.6], [1.57, 7.74, 20.76], [0.79, 5.22, 20.76], [3.92, 7.02, 21.88], [3.13, 9.54, 21.87], [0.77, 8.82, 23.06], [1.58, 6.3, 23.06], [6.26, 6.3, 2.32], [5.44, 8.82, 2.33], [8.58, 7.02, 3.51], [7.79, 9.54, 3.51], [6.23, 7.74, 4.62], [5.45, 5.21, 4.62], [8.57, 8.48, 5.78], [7.79, 5.95, 5.78], [5.44, 6.66, 6.9], [6.23, 9.18, 6.9], [7.78, 7.4, 8.06], [8.56, 9.92, 8.06], [5.43, 8.11, 9.18], [6.24, 5.59, 9.19], [8.51, 6.3, 10.34], [7.75, 8.85, 10.35], [6.21, 7.01, 11.42], [5.43, 9.54, 11.44], [8.41, 7.77, 12.65], [7.76, 5.22, 12.69], [6.28, 7.05, 13.95], [5.45, 9.56, 13.94], [7.85, 8.86, 15.02], [8.66, 6.33, 14.99], [5.51, 8.13, 16.18], [6.3, 5.62, 16.19], [7.84, 7.41, 17.32], [8.61, 9.92, 17.31], [5.49, 6.67, 18.47], [6.27, 9.2, 18.48], [8.61, 8.49, 19.6], [7.82, 5.96, 19.6], [6.26, 7.74, 20.76], [5.48, 5.22, 20.76], [8.6, 7.02, 21.88], [7.81, 9.55, 21.88], [5.45, 8.82, 23.06], [6.27, 6.3, 23.06], [6.26, 11.34, 2.32], [5.44, 13.87, 2.32], [8.58, 12.07, 3.5], [7.79, 14.59, 3.5], [6.23, 12.78, 4.62], [5.45, 10.26, 4.62], [8.57, 13.52, 5.78], [7.79, 11.0, 5.78], [5.44, 11.71, 6.9], [6.22, 14.23, 6.9], [7.78, 12.44, 8.07], [8.56, 14.97, 8.07], [5.43, 13.17, 9.18], [6.22, 10.65, 9.19], [8.56, 11.37, 10.37], [7.76, 13.88, 10.37], [6.22, 12.07, 11.45], [5.42, 14.6, 11.46], [8.59, 12.79, 12.72], [7.73, 10.3, 12.68], [6.27, 12.1, 13.95], [5.48, 14.63, 13.95], [7.82, 13.89, 15.03], [8.64, 11.38, 15.0], [5.49, 13.18, 16.2], [6.25, 10.65, 16.18], [7.83, 12.44, 17.31], [8.61, 14.98, 17.31], [5.48, 11.72, 18.48], [6.27, 14.24, 18.48], [8.61, 13.52, 19.59], [7.82, 11.0, 19.59], [6.26, 12.79, 20.76], [5.48, 10.27, 20.76], [8.6, 12.07, 21.87], [7.82, 14.6, 21.87], [5.45, 13.87, 23.06], [6.27, 11.35, 23.06], [1.53, 1.9, 11.58]]}, "run_times": ["search for forms and paths on the learned potential PET-MAD, 13 runs (95 to 176 atoms): 2 to 3,643 s each on 8 vCPUs (AMD EPYC, Intel Xeon).", "search for forms and paths on the learned potential PET-MAD, 2 runs (175 to 177 atoms): 1,076 to 8,337 s each on 16 vCPUs (AMD EPYC).", "force constants on the learned potential PET-MAD, from which DFT's optimiser starts, 10 runs (175 to 176 atoms): 80 to 221 s each on 8 vCPUs (AMD EPYC, Intel Xeon).", "r²SCAN relaxations of forms, paths and saddles in the DFT code, 12 runs (175 to 176 atoms): 12 to 92 s each on one H100.", "r²SCAN single point, with a search for lower electronic states, in the DFT code, 16 runs (175 to 176 atoms): 62 to 86 s each on one H100.", "PBEsol stresses of the perfect crystal, for its lattice, in the DFT code (2 atoms): 13 s on 16 vCPUs (AMD EPYC).", "PBEsol single point, with a search for lower electronic states, in the DFT code, 6 runs (175 to 176 atoms): 28 to 35 s each on one H100.", "RPBE stresses of the perfect crystal, for its lattice, in the DFT code (2 atoms): 13 s on 16 vCPUs (AMD EPYC).", "RPBE single point, with a search for lower electronic states, in the DFT code, 7 runs (175 to 176 atoms): 27 to 38 s each on one H100.", "r²SCAN single point, with a search for lower electronic states, in the DFT code (176 atoms): 61 s on one H200.", "PBEsol single point, with a search for lower electronic states, in the DFT code (176 atoms): 31 s on one H200.", "r²SCAN relaxations of forms, paths and saddles in the DFT code, 5 runs (95 to 96 atoms): 230 to 765 s each on 8 vCPUs (AMD EPYC 9755).", "r²SCAN single point, with a search for lower electronic states, in the DFT code, 5 runs (95 to 96 atoms): 676 to 1,327 s each on 8 vCPUs (AMD EPYC, AMD EPYC 9755).", "PBEsol single point, with a search for lower electronic states, in the DFT code, 4 runs (95 to 96 atoms): 238 to 569 s each on 8 vCPUs (AMD EPYC, AMD EPYC 9755).", "RPBE single point, with a search for lower electronic states, in the DFT code, 4 runs (95 to 96 atoms): 251 to 664 s each on 8 vCPUs (AMD EPYC, AMD EPYC 9755)."]}